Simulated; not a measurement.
{"formula": "Sc2PdGa", "space_group": "P4/mmm", "property": "relaxed structure and formation energy", "method": {"name": "r²SCAN", "program": "dft", "known_error": "On alloys and other crystals with few anions or none in our tests, it missed measured formation enthalpies by 0.05 eV per atom and volumes by 1.5% on average. Its competing phases and elements may have used any of our builds. Put on one zero, their energies agreed within 0.13 meV per atom in nine of ten, but about one magnetic run in fifty ended in another state."}, "notes": ["A learned potential took the relaxation's first steps, and DFT finished it. No distortion of lower symmetry was looked for, except any that an order of spins or orbitals brings, so the crystal may be unstable against one.", "The hull is built from a list of measured and predicted phases of these elements, in the same method. Most of those were relaxed by a learned potential and then loosely by DFT, which in a few left the potential's cell as it was.", "In our tests the cohesive energies of 22 transition metals missed by 0.4 eV per atom on average, and a compound carries its elements' errors in proportion.", "The states at the Fermi level are averaged over about 0.1 eV.", "The formation energy is relative to hcp Sc (ferromagnetic in r²SCAN, unlike the real metal; the moments lower that metal by about 40 meV per Sc atom), fcc Pd (ferromagnetic in r²SCAN, unlike the real metal; the moments lower that metal by about 10 meV per Pd atom) and α-Ga."], "structure": {"cell": {"a": 4.673, "c": 3.355}, "sites": [["Sc", "2e", 0, 0.5, 0.5], ["Pd", "1a", 0, 0, 0], ["Ga", "1c", 0.5, 0.5, 0]], "relaxed_in": "r²SCAN", "before_relaxation": {"source": "a calculated one from the Alexandria database", "space_group": "P4/mmm", "cell": {"a": 4.701, "c": 3.368}, "sites": [["Sc", "2e", 0, 0.5, 0.5], ["Pd", "1a", 0, 0, 0], ["Ga", "1c", 0.5, 0.5, 0]]}}, "values": {"formation_energy_eV_per_atom": -0.792, "energy_above_hull_meV_per_atom": 3, "cohesive_energy_eV_per_atom": 4.54, "band_gap_eV": 0.0, "states_at_fermi_level_per_eV_per_atom": 0.47, "unenhanced_sommerfeld_coefficient_mJ_per_K2_per_mol_of_atoms": 1.11, "density_g_per_cm3": 6.03, "volume_Å3_per_atom": 18.32, "magnetic_order": "none", "dimensions_of_bonding": 3, "is_polar": false, "nearest_neighbours_Å": {"Sc–Ga": 2.88, "Sc–Pd": 2.88}, "neighbours": {"Sc": "4 Pd at 2.88 Å, 4 Ga at 2.88 Å and 6 Sc (4 at 3.30 and 2 at 3.35 Å)", "Pd": "8 Sc at 2.88 Å, 4 Ga at 3.30 Å and 2 Pd at 3.35 Å", "Ga": "8 Sc at 2.88 Å and 4 Pd at 3.30 Å"}, "shortest_distances_of_other_pairs_Å": {"Ga–Ga": 3.35}, "lowest_mixture_of_other_formulas": [{"formula": "Sc4Pd3Ga", "space_group": "R-3m", "share_of_atoms": 0.667, "formation_energy_eV_per_atom": -0.851, "structure_is_from": "Alexandria"}, {"formula": "ScGa", "space_group": "Cmcm", "share_of_atoms": 0.333, "formation_energy_eV_per_atom": -0.683, "structure_is_from": "the Materials Project"}], "energy_above_that_mixture_meV_per_atom": 3}, "notes_on_the_results": {"notes": ["No lower state came from starting with parallel spins."]}, "run_times": {"relaxation_and_ground_state": ["The learned potential PET-MAD, first guess at the structure, which DFT may not use (4 atoms): 16 s on 4 vCPUs (Intel Xeon).", "r²SCAN single point, 4 runs (4 atoms): from 6 s (432 k-points, light settings) to 8 s (432 k-points, spin-polarised, light settings) on 4 vCPUs (Intel Xeon), summing to 28 s.", "r²SCAN relaxation (4 atoms, 504 k-points, 5 steps): 13 s on 4 vCPUs (Intel Xeon).", "r²SCAN relaxation (4 atoms, 2,744 k-points, 4 steps): 8 s on 16 vCPUs (AMD EPYC).", "r²SCAN single point with band energies (4 atoms, 588 k-points, bands at 284 k-points): 10 s on 4 vCPUs (Intel Xeon).", "Together these used 6.6 vCPU-minutes."]}}